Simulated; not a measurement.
{"formula": "Ni", "space_group": "Fm-3m", "property": "a calculation that gave no result", "of": {"calculation": "a random alloy's supercell", "settings": {"element": "Ni", "by": "Cu", "share": 0.75}}, "method": {"name": "a random alloy's supercell, for the crystal as relaxed in r²SCAN", "program": "dft"}, "notes": ["The remaining notes are on the crystal's structure and ground state.", "r²SCAN can give a metal moments that are too large, or that the real one lacks, and can choose the wrong order."], "caution": "The crystal's structure or ground state is in some doubt; see the notes after the results.", "structure": {"cell": {"a": 3.478}, "sites": [["Ni", "4a", 0, 0, 0]], "relaxed_in": "r²SCAN", "starting_structure": "a measured one from the Crystallography Open Database"}, "ground_state": {"method": "r²SCAN", "program": "dft", "energy_above_hull_meV_per_atom": 0, "magnetic_order": "ferromagnetic"}, "notes_on_the_results": {"notes": ["It was stopped before it finished.", "The remaining notes are on the crystal's structure and ground state.", "Only estimates put some other structures of this formula higher, so one may still be lower. They rest partly on a stored DFT result in the DFT code's r²SCAN, and partly on a structure that a learned potential relaxed, and DFT didn't."]}, "run_times": {"this_calculation": ["The learned potential PET-MAD, first guess at the structure, which DFT may not use (1 atom): 13 s on 4 vCPUs (AMD EPYC).", "r²SCAN single point, 3 runs (1 atom): from 1 s (9×9×9 k-mesh, spin-polarised) to 3 s (17×17×17 k-mesh, spin-polarised, light settings) on 4 vCPUs (Intel Xeon), summing to 5 s.", "r²SCAN relaxation, 2 runs (1 atom): 4 s (26×26×26 k-mesh, 2 steps) and 5 s (20×20×20 k-mesh, 4 steps) on 4 vCPUs (Intel Xeon).", "r²SCAN single point with band energies (1 atom, 16×16×16 k-mesh, bands at 515 k-points): 2 s on 4 vCPUs (Intel Xeon).", "The learned potential PET-OMat, relaxations of the shaken end members, with the choice of their supercell (63 atoms): 25 s on 4 vCPUs (AMD EPYC).", "icet and the learned potential PET-OMat, search for a special quasirandom structure, and its relaxation to start DFT from (63 atoms): 25 s on 4 vCPUs (Intel Xeon).", "r²SCAN relaxation, with its SCF unconverged (63 atoms, 4×4×4 k-mesh, spin-polarised): 5.7 h on 16 vCPUs (AMD EPYC).", "r²SCAN relaxation, out of memory (63 atoms, 4×4×4 k-mesh, spin-polarised): 12 s on 32 vCPUs (AMD EPYC).", "r²SCAN relaxation, unfinished (63 atoms, 4×4×4 k-mesh, spin-polarised): 20 h on 16 vCPUs (AMD EPYC).", "Together these used 411 vCPU-hours."]}}